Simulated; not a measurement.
{"material": "amorphous Al₀.₈Ti₀.₂O₁.₆ on GaN", "family": "amorphous insulators on GaN and silicon carbide", "design": {"channel": "GaN", "host": "Al", "guest": "Ti", "share": 0.2, "nitrogen": 0}, "what": "one periodic stack of amorphous Al₀.₈Ti₀.₂O₁.₆ and GaN(0001), with two interfaces", "formula": "Al40Ga120Ti10H18N120O89", "method": "Quenched from the melt with the learned potential PET-MAD, and partly relaxed in r²SCAN with the channel's inner planes held. The barriers use this stack's line-up, HSE06 edges for the channel, and dielectric-dependent PBE0 edges for the vibrating glass. The channel is two mirrored halves, whose backs are capped with hydrogen and face each other across a gap.", "check_against_measurements": {"summary": "Barriers for holes were compared with 18 photoemission values from three groups, mostly of simple oxides on GaN. A change of insulator within one group's values was 0.63 eV off, against 1.03 eV for predicting no change, but among the metal oxides alone it was hardly better than predicting no change. Barriers for electrons failed the same check (1.6 eV off, no better than no change), and oxynitrides, the interface's own dipole and the other properties are unchecked.", "properties": {"barrier for holes": {"bar": "missed, with an error in a change of 0.63 eV, where 0.5 was allowed and predicting no change gives 1.03", "least_change_taken_as_resolved": "0.65 eV"}}, "failed": {"barrier for electrons": "an error in a change of 1.63 eV, against a bar of 0.50 and 1.60 for predicting no change"}}, "known_limit": "Against 12 measured cases on GaN and SiC, ten of this method's conduction edges were within about 0.8 eV, as often high as low. MgO's was about 3 eV too low, and that of an oxide of Al and Ti 1.5 eV too high. So a change in the barrier for electrons between insulators was no better than predicting none.", "caveats": ["By our own rule, a cell is partly crystallised if its cations' strongest Bragg peak is over half a perfect crystal's. Glassy ones have 0.15 to 0.4 of it, and some lie between.", "The hybrid's gaps of these glasses can miss those of real films by about 2 eV either way. Silica's is 9.9 eV against a measured 8.9 (Afanas'ev and Stesmans, 2000), and MgO's barriers on GaN are 2.3 eV for holes and 0.1 for electrons, against a measured 1.2 and 2.8 (Supardan and colleagues, 2019)."], "why_null": "On GaN, this method put the conduction edge about 3 eV too low for MgO, and 1.5 eV too high for an oxide of Al and Ti, so it gives no barrier for electrons for insulators like those.", "against_photoemission": "This very pair wasn't compared. In the check's Al₀.₆₄Ti₀.₃₆O₁.₆₈ on GaN, the insulator's conduction edge over the channel's valence edge is 1.55 eV above one group's measured value, and the barrier for holes is 0.66 eV above one group's measured value. This design may miss by another amount.", "quench_ps": 13.8, "partly_crystallised": false, "strongest_bragg_peak_of_the_cations": 0.253, "barriers_ev": {"electrons": null, "holes": 1.412}, "r2scan_gap_at_one_k_point_ev": 2.38, "largest_force_left_ev_angstrom": 0.085, "structure_from_learned_potential": {"lattice_angstrom": [[9.567, 5.524, 0.0], [-9.567, 5.524, 0.0], [0.0, 0.0, 47.659]], "sites_fractional": [["Ga", 0.9954, 0.5024, 0.5892], ["Ga", 0.1621, 0.8393, 0.5879], ["Ga", 0.9841, 0.9941, 0.591], ["Ga", 0.1608, 0.3378, 0.5894], ["Ga", 0.3242, 0.6642, 0.5873], ["Ga", 0.3236, 0.1689, 0.5869], ["Ga", 0.4919, 0.5003, 0.588], ["Ga", 0.6564, 0.8374, 0.5869], ["Ga", 0.4893, 0.003, 0.588], ["Ga", 0.6609, 0.3384, 0.5909], ["Ga", 0.8274, 0.6647, 0.5855], ["Ga", 0.8297, 0.1707, 0.5891], ["N", 0.1605, 0.6711, 0.5752], ["N", 0.327, 0.0046, 0.5741], ["N", 0.1516, 0.1635, 0.5765], ["N", 0.3285, 0.5013, 0.5741], ["N", 0.4892, 0.8355, 0.5745], ["N", 0.4943, 0.3344, 0.5749], ["N", 0.659, 0.6691, 0.5754], ["N", 0.8263, 0.0023, 0.5753], ["N", 0.6602, 0.1693, 0.5771], ["N", 0.8284, 0.4973, 0.5747], ["N", 0.9929, 0.8353, 0.5747], ["N", 0.9958, 0.3364, 0.5753], ["Ga", 0.1655, 0.6671, 0.5343], ["Ga", 0.3326, 0.0004, 0.5337], ["Ga", 0.1637, 0.166, 0.5349], ["Ga", 0.3328, 0.4999, 0.5338], ["Ga", 0.4983, 0.8335, 0.5338], ["Ga", 0.5001, 0.3335, 0.5343], ["Ga", 0.6651, 0.6667, 0.534], ["Ga", 0.8336, 0.0008, 0.5344], ["Ga", 0.6661, 0.1675, 0.5351], ["Ga", 0.833, 0.4986, 0.5341], ["Ga", 0.9997, 0.8346, 0.534], ["Ga", 0.0, 0.3339, 0.5345], ["N", 0.0, 0.5, 0.5208], ["N", 0.1667, 0.8333, 0.5208], ["N", 0.0, 0.0, 0.5208], ["N", 0.1667, 0.3333, 0.5208], ["N", 0.3333, 0.6667, 0.5208], ["N", 0.3333, 0.1667, 0.5208], ["N", 0.5, 0.5, 0.5208], ["N", 0.6667, 0.8333, 0.5208], ["N", 0.5, 0.0, 0.5208], ["N", 0.6667, 0.3333, 0.5208], ["N", 0.8333, 0.6667, 0.5208], ["N", 0.8333, 0.1667, 0.5208], ["Ga", 0.0, 0.5, 0.4797], ["Ga", 0.1667, 0.8333, 0.4797], ["Ga", 0.0, 0.0, 0.4797], ["Ga", 0.1667, 0.3333, 0.4797], ["Ga", 0.3333, 0.6667, 0.4797], ["Ga", 0.3333, 0.1667, 0.4797], ["Ga", 0.5, 0.5, 0.4797], ["Ga", 0.6667, 0.8333, 0.4797], ["Ga", 0.5, 0.0, 0.4797], ["Ga", 0.6667, 0.3333, 0.4797], ["Ga", 0.8333, 0.6667, 0.4797], ["Ga", 0.8333, 0.1667, 0.4797], ["N", 0.1667, 0.6667, 0.4663], ["N", 0.3333, 1.0, 0.4663], ["N", 0.1667, 0.1667, 0.4663], ["N", 0.3333, 0.5, 0.4663], ["N", 0.5, 0.8333, 0.4663], ["N", 0.5, 0.3333, 0.4663], ["N", 0.6667, 0.6667, 0.4663], ["N", 0.8333, 1.0, 0.4663], ["N", 0.6667, 0.1667, 0.4663], ["N", 0.8333, 0.5, 0.4663], ["N", 0.0, 0.8333, 0.4663], ["N", 1.0, 0.3333, 0.4663], ["Ga", 0.1667, 0.6667, 0.4252], ["Ga", 0.3333, 1.0, 0.4252], ["Ga", 0.1667, 0.1667, 0.4252], ["Ga", 0.3333, 0.5, 0.4252], ["Ga", 0.5, 0.8333, 0.4252], ["Ga", 0.5, 0.3333, 0.4252], ["Ga", 0.6667, 0.6667, 0.4252], ["Ga", 0.8333, 1.0, 0.4252], ["Ga", 0.6667, 0.1667, 0.4252], ["Ga", 0.8333, 0.5, 0.4252], ["Ga", 0.0, 0.8333, 0.4252], ["Ga", 1.0, 0.3333, 0.4252], ["N", 0.0, 0.5, 0.4118], ["N", 0.1667, 0.8333, 0.4118], ["N", 0.0, 0.0, 0.4118], ["N", 0.1667, 0.3333, 0.4118], ["N", 0.3333, 0.6667, 0.4118], ["N", 0.3333, 0.1667, 0.4118], ["N", 0.5, 0.5, 0.4118], ["N", 0.6667, 0.8333, 0.4118], ["N", 0.5, 0.0, 0.4118], ["N", 0.6667, 0.3333, 0.4118], ["N", 0.8333, 0.6667, 0.4118], ["N", 0.8333, 0.1667, 0.4118], ["Ga", 0.0, 0.5, 0.3707], ["Ga", 0.1667, 0.8333, 0.3707], ["Ga", 0.0, 0.0, 0.3707], ["Ga", 0.1667, 0.3333, 0.3707], ["Ga", 0.3333, 0.6667, 0.3707], ["Ga", 0.3333, 0.1667, 0.3707], ["Ga", 0.5, 0.5, 0.3707], ["Ga", 0.6667, 0.8333, 0.3707], ["Ga", 0.5, 0.0, 0.3707], ["Ga", 0.6667, 0.3333, 0.3707], ["Ga", 0.8333, 0.6667, 0.3707], ["Ga", 0.8333, 0.1667, 0.3707], ["N", 0.1667, 0.6667, 0.3573], ["N", 0.3333, 1.0, 0.3573], ["N", 0.1667, 0.1667, 0.3573], ["N", 0.3333, 0.5, 0.3573], ["N", 0.5, 0.8333, 0.3573], ["N", 0.5, 0.3333, 0.3573], ["N", 0.6667, 0.6667, 0.3573], ["N", 0.8333, 1.0, 0.3573], ["N", 0.6667, 0.1667, 0.3573], ["N", 0.8333, 0.5, 0.3573], ["N", 0.0, 0.8333, 0.3573], ["N", 1.0, 0.3333, 0.3573], ["H", 0.3333, 1.0, 0.3359], ["H", 0.1667, 0.1667, 0.3359], ["H", 0.3333, 0.5, 0.3359], ["H", 0.5, 0.8333, 0.3359], ["H", 0.6667, 0.6667, 0.3359], ["H", 0.6667, 0.1667, 0.3359], ["H", 0.8333, 0.5, 0.3359], ["H", 0.0, 0.8333, 0.3359], ["H", 1.0, 0.3333, 0.3359], ["Ga", 0.0057, 0.4996, 0.9976], ["Ga", 0.1723, 0.8345, 0.001], ["Ga", 0.007, 0.0021, 0.004], ["Ga", 0.174, 0.337, 0.0008], ["Ga", 0.3453, 0.676, 0.9962], ["Ga", 0.3391, 0.1703, 0.0011], ["Ga", 0.5095, 0.5034, 0.001], ["Ga", 0.672, 0.8336, 0.0023], ["Ga", 0.5043, 0.0042, 0.9988], ["Ga", 0.6701, 0.3376, 0.0009], ["Ga", 0.8441, 0.667, 0.0003], ["Ga", 0.8425, 0.1724, 0.9991], ["N", 0.174, 0.6645, 0.012], ["N", 0.3403, 0.0043, 0.0138], ["N", 0.1746, 0.1709, 0.0148], ["N", 0.3419, 0.5081, 0.0119], ["N", 0.5057, 0.8393, 0.013], ["N", 0.5027, 0.3357, 0.0148], ["N", 0.6767, 0.67, 0.0146], ["N", 0.8372, 0.0038, 0.014], ["N", 0.6727, 0.169, 0.012], ["N", 0.8406, 0.4974, 0.014], ["N", 0.0062, 0.8343, 0.0146], ["N", 0.006, 0.3355, 0.0134], ["Ga", 0.1676, 0.6651, 0.0534], ["Ga", 0.3344, 0.0007, 0.0545], ["Ga", 0.1685, 0.168, 0.0552], ["Ga", 0.3348, 0.5022, 0.0536], ["Ga", 0.4996, 0.8338, 0.0541], ["Ga", 0.5002, 0.3337, 0.0551], ["Ga", 0.6684, 0.6669, 0.0549], ["Ga", 0.8333, 0.001, 0.0549], ["Ga", 0.6675, 0.1667, 0.0538], ["Ga", 0.8348, 0.4994, 0.0544], ["Ga", 0.0004, 0.8324, 0.0551], ["Ga", 0.0004, 0.334, 0.0541], ["N", 0.0, 0.5, 0.0679], ["N", 0.1667, 0.8333, 0.0679], ["N", 0.0, 0.0, 0.0679], ["N", 0.1667, 0.3333, 0.0679], ["N", 0.3333, 0.6667, 0.0679], ["N", 0.3333, 0.1667, 0.0679], ["N", 0.5, 0.5, 0.0679], ["N", 0.6667, 0.8333, 0.0679], ["N", 0.5, 0.0, 0.0679], ["N", 0.6667, 0.3333, 0.0679], ["N", 0.8333, 0.6667, 0.0679], ["N", 0.8333, 0.1667, 0.0679], ["Ga", 0.0, 0.5, 0.109], ["Ga", 0.1667, 0.8333, 0.109], ["Ga", 0.0, 0.0, 0.109], ["Ga", 0.1667, 0.3333, 0.109], ["Ga", 0.3333, 0.6667, 0.109], ["Ga", 0.3333, 0.1667, 0.109], ["Ga", 0.5, 0.5, 0.109], ["Ga", 0.6667, 0.8333, 0.109], ["Ga", 0.5, 0.0, 0.109], ["Ga", 0.6667, 0.3333, 0.109], ["Ga", 0.8333, 0.6667, 0.109], ["Ga", 0.8333, 0.1667, 0.109], ["N", 0.1667, 0.6667, 0.1224], ["N", 0.3333, 1.0, 0.1224], ["N", 0.1667, 0.1667, 0.1224], ["N", 0.3333, 0.5, 0.1224], ["N", 0.5, 0.8333, 0.1224], ["N", 0.5, 0.3333, 0.1224], ["N", 0.6667, 0.6667, 0.1224], ["N", 0.8333, 1.0, 0.1224], ["N", 0.6667, 0.1667, 0.1224], ["N", 0.8333, 0.5, 0.1224], ["N", 0.0, 0.8333, 0.1224], ["N", 1.0, 0.3333, 0.1224], ["Ga", 0.1667, 0.6667, 0.1635], ["Ga", 0.3333, 1.0, 0.1635], ["Ga", 0.1667, 0.1667, 0.1635], ["Ga", 0.3333, 0.5, 0.1635], ["Ga", 0.5, 0.8333, 0.1635], ["Ga", 0.5, 0.3333, 0.1635], ["Ga", 0.6667, 0.6667, 0.1635], ["Ga", 0.8333, 1.0, 0.1635], ["Ga", 0.6667, 0.1667, 0.1635], ["Ga", 0.8333, 0.5, 0.1635], ["Ga", 0.0, 0.8333, 0.1635], ["Ga", 1.0, 0.3333, 0.1635], ["N", 0.0, 0.5, 0.1769], ["N", 0.1667, 0.8333, 0.1769], ["N", 0.0, 0.0, 0.1769], ["N", 0.1667, 0.3333, 0.1769], ["N", 0.3333, 0.6667, 0.1769], ["N", 0.3333, 0.1667, 0.1769], ["N", 0.5, 0.5, 0.1769], ["N", 0.6667, 0.8333, 0.1769], ["N", 0.5, 0.0, 0.1769], ["N", 0.6667, 0.3333, 0.1769], ["N", 0.8333, 0.6667, 0.1769], ["N", 0.8333, 0.1667, 0.1769], ["Ga", 0.0, 0.5, 0.218], ["Ga", 0.1667, 0.8333, 0.218], ["Ga", 0.0, 0.0, 0.218], ["Ga", 0.1667, 0.3333, 0.218], ["Ga", 0.3333, 0.6667, 0.218], ["Ga", 0.3333, 0.1667, 0.218], ["Ga", 0.5, 0.5, 0.218], ["Ga", 0.6667, 0.8333, 0.218], ["Ga", 0.5, 0.0, 0.218], ["Ga", 0.6667, 0.3333, 0.218], ["Ga", 0.8333, 0.6667, 0.218], ["Ga", 0.8333, 0.1667, 0.218], ["N", 0.1667, 0.6667, 0.2314], ["N", 0.3333, 1.0, 0.2314], ["N", 0.1667, 0.1667, 0.2314], ["N", 0.3333, 0.5, 0.2314], ["N", 0.5, 0.8333, 0.2314], ["N", 0.5, 0.3333, 0.2314], ["N", 0.6667, 0.6667, 0.2314], ["N", 0.8333, 1.0, 0.2314], ["N", 0.6667, 0.1667, 0.2314], ["N", 0.8333, 0.5, 0.2314], ["N", 0.0, 0.8333, 0.2314], ["N", 1.0, 0.3333, 0.2314], ["H", 0.3333, 1.0, 0.2528], ["H", 0.1667, 0.1667, 0.2528], ["H", 0.3333, 0.5, 0.2528], ["H", 0.5, 0.8333, 0.2528], ["H", 0.6667, 0.6667, 0.2528], ["H", 0.6667, 0.1667, 0.2528], ["H", 0.8333, 0.5, 0.2528], ["H", 0.0, 0.8333, 0.2528], ["H", 1.0, 0.3333, 0.2528], ["O", 0.0576, 0.2523, 0.7905], ["O", 0.1257, 0.3029, 0.7274], ["Al", 0.847, 0.993, 0.9522], ["O", 0.7956, 0.3881, 0.8681], ["Ti", 0.6248, 0.6111, 0.8862], ["Al", 0.9082, 0.756, 0.7428], ["O", 0.0314, 0.98, 0.8706], ["O", 0.2051, 0.3739, 0.6266], ["O", 0.5353, 0.1983, 0.9111], ["O", 0.1322, 0.9938, 0.9237], ["Al", 0.4667, 0.835, 0.6387], ["Al", 0.9027, 0.3089, 0.8766], ["Al", 0.6311, 0.314, 0.6633], ["O", 0.3149, 0.1738, 0.626], ["O", 0.6278, 0.3363, 0.9634], ["Al", 0.6092, 0.9207, 0.7006], ["O", 0.2966, 0.9884, 0.7601], ["Al", 0.4969, 0.1823, 0.946], ["Ti", 0.9396, 0.0324, 0.7895], ["Al", 0.5593, 0.6769, 0.9441], ["O", 0.4368, 0.8559, 0.7224], ["Al", 0.0194, 0.0318, 0.904], ["O", 0.3083, 0.0708, 0.8181], ["Al", 0.3187, 0.613, 0.7818], ["Al", 0.4305, 0.6959, 0.8887], ["Al", 0.1699, 0.1537, 0.9477], ["O", 0.5014, 0.4927, 0.723], ["Al", 0.1502, 0.358, 0.7612], ["O", 0.4387, 0.9742, 0.627], ["O", 0.5566, 0.758, 0.7718], ["O", 0.0841, 0.044, 0.7712], ["O", 0.292, 0.755, 0.7724], ["Ti", 0.1605, 0.9655, 0.8432], ["Al", 0.3155, 0.7247, 0.6971], ["O", 0.0865, 0.1992, 0.919], ["O", 0.7473, 0.2624, 0.6748], ["O", 0.1945, 0.8293, 0.9644], ["O", 0.638, 0.4688, 0.6756], ["Al", 0.6588, 0.3467, 0.8945], ["O", 0.99, 0.0728, 0.828], ["O", 0.4931, 0.4828, 0.6273], ["O", 0.5529, 0.5352, 0.9635], ["O", 0.2317, 0.9822, 0.6781], ["Al", 0.1793, 0.741, 0.8852], ["O", 0.7906, 0.8479, 0.8118], ["O", 0.1662, 0.7142, 0.719], ["Ti", 0.8678, 0.8638, 0.847], ["Al", 0.7016, 0.8916, 0.7485], ["Al", 0.7963, 0.4841, 0.7749], ["O", 0.6659, 0.3786, 0.6283], ["O", 0.7933, 0.6668, 0.8604], ["O", 0.2841, 0.5531, 0.6883], ["O", 0.0086, 0.4602, 0.9591], ["O", 0.0614, 0.8787, 0.7254], ["Al", 0.4025, 0.909, 0.7542], ["Al", 0.9513, 0.5149, 0.9285], ["O", 0.2665, 0.3401, 0.8375], ["Al", 0.4804, 0.4392, 0.7579], ["O", 0.032, 0.5156, 0.6271], ["Al", 0.7144, 0.1469, 0.7599], ["O", 0.7656, 0.008, 0.6745], ["O", 0.2961, 0.1722, 0.7244], ["O", 0.4595, 0.1785, 0.6682], ["O", 0.7908, 0.6421, 0.7188], ["Al", 0.9789, 0.8074, 0.6401], ["O", 0.6923, 0.8414, 0.9628], ["O", 0.5391, 0.5698, 0.8119], ["O", 0.2802, 0.2924, 0.6756], ["O", 0.4977, 0.0238, 0.9586], ["O", 0.0546, 0.6176, 0.8544], ["Ti", 0.1659, 0.5474, 0.6512], ["O", 0.5413, 0.8686, 0.9062], ["O", 0.2969, 0.8477, 0.9145], ["O", 0.7898, 0.1347, 0.8799], ["O", 0.684, 0.7096, 0.662], ["O", 0.9665, 0.7556, 0.6735], ["O", 0.4176, 0.7244, 0.958], ["O", 0.728, 0.85, 0.8695], ["O", 0.1668, 0.3122, 0.9627], ["O", 0.8671, 0.1618, 0.9594], ["Al", 0.4316, 0.8692, 0.9368], ["O", 0.3314, 0.6716, 0.6264], ["O", 0.6984, 0.6543, 0.922], ["Al", 0.1791, 0.0322, 0.7433], ["O", 0.0359, 0.3609, 0.849], ["O", 0.6309, 0.8653, 0.6247], ["O", 0.8261, 0.8387, 0.7605], ["O", 0.8248, 0.5061, 0.812], ["O", 0.1357, 0.5097, 0.766], ["O", 0.8444, 0.9681, 0.9161], ["O", 0.3394, 0.4681, 0.7698], ["Al", 0.3958, 0.5101, 0.8337], ["Ti", 0.6436, 0.6177, 0.7015], ["Al", 0.1906, 0.3705, 0.695], ["O", 0.8598, 0.6325, 0.9638], ["O", 0.2299, 0.8892, 0.8645], ["Al", 0.7019, 0.5233, 0.9466], ["O", 0.9224, 0.9332, 0.6298], ["O", 0.7668, 0.3218, 0.7639], ["O", 0.983, 0.3854, 0.9098], ["Al", 0.7606, 0.8831, 0.6497], ["O", 0.653, 0.7972, 0.7153], ["O", 0.1935, 0.7083, 0.6686], ["Al", 0.1114, 0.8101, 0.6939], ["O", 0.8313, 0.6598, 0.6238], ["O", 0.4497, 0.2837, 0.7748], ["O", 0.2623, 0.6423, 0.8769], ["O", 0.6702, 0.545, 0.7698], ["Ti", 0.4117, 0.1204, 0.7868], ["O", 0.4846, 0.6236, 0.8619], ["O", 0.0452, 0.6841, 0.9122], ["Al", 0.1507, 0.8479, 0.9316], ["Al", 0.3294, 0.3352, 0.64], ["Al", 0.3201, 0.0263, 0.6442], ["Al", 0.6694, 0.5564, 0.6431], ["Ti", 0.87, 0.5618, 0.8462], ["O", 0.6918, 0.0392, 0.7296], ["O", 0.7935, 0.0495, 0.7742], ["O", 0.153, 0.8842, 0.6253], ["Ti", 0.8627, 0.2065, 0.6638], ["O", 0.5376, 0.0528, 0.7743], ["O", 0.85, 0.1819, 0.6271], ["O", 0.5768, 0.437, 0.8815], ["O", 0.9562, 0.6397, 0.7614], ["O", 0.2868, 0.5822, 0.8194], ["Al", 0.0261, 0.3074, 0.9406], ["O", 0.3346, 0.1719, 0.9607], ["O", 0.4637, 0.6028, 0.9131], ["Ti", 0.6642, 0.6968, 0.7897], ["O", 0.0078, 0.8199, 0.8293], ["O", 0.0471, 0.349, 0.6723], ["O", 0.0083, 0.0198, 0.9656], ["Al", 0.1618, 0.5447, 0.8466], ["Al", 0.7182, 0.9696, 0.8925], ["Al", 0.3221, 0.1651, 0.6899], ["O", 0.7758, 0.4587, 0.9206], ["Al", 0.0945, 0.2602, 0.8272], ["Al", 0.1212, 0.6515, 0.7537], ["O", 0.4767, 0.8351, 0.6745]]}, "structure_after_r2scan": {"lattice_angstrom": [[9.567, 5.524, 0.0], [-9.567, 5.524, 0.0], [0.0, 0.0, 47.659]], "sites_fractional": [["Ga", 0.9964, 0.5001, 0.5893], ["Ga", 0.1626, 0.8372, 0.5878], ["Ga", 0.9848, 0.9917, 0.5911], ["Ga", 0.1619, 0.3353, 0.5897], ["Ga", 0.325, 0.6621, 0.5873], ["Ga", 0.3246, 0.1664, 0.587], ["Ga", 0.4924, 0.498, 0.5884], ["Ga", 0.6575, 0.8352, 0.587], ["Ga", 0.49, 0.9999, 0.5882], ["Ga", 0.6616, 0.3358, 0.5907], ["Ga", 0.8282, 0.6625, 0.5855], ["Ga", 0.8306, 0.1685, 0.5892], ["N", 0.1615, 0.6692, 0.5752], ["N", 0.328, 0.0024, 0.5742], ["N", 0.1527, 0.1615, 0.5765], ["N", 0.3293, 0.4994, 0.5742], ["N", 0.4904, 0.8335, 0.5745], ["N", 0.495, 0.3326, 0.5749], ["N", 0.6597, 0.6669, 0.5755], ["N", 0.8271, 0.0001, 0.5754], ["N", 0.6608, 0.1669, 0.5771], ["N", 0.8295, 0.4954, 0.5747], ["N", 0.9936, 0.8335, 0.5746], ["N", 0.997, 0.3343, 0.5754], ["Ga", 0.1657, 0.6669, 0.5343], ["Ga", 0.3329, 0.0004, 0.5337], ["Ga", 0.1637, 0.1658, 0.535], ["Ga", 0.3329, 0.4996, 0.5339], ["Ga", 0.4984, 0.8334, 0.5339], ["Ga", 0.5001, 0.3334, 0.5343], ["Ga", 0.6651, 0.6664, 0.5342], ["Ga", 0.8337, 0.0007, 0.5345], ["Ga", 0.6661, 0.1673, 0.5351], ["Ga", 0.8332, 0.4984, 0.5341], ["Ga", 0.9997, 0.8344, 0.5341], ["Ga", 0.0002, 0.3337, 0.5346], ["N", 0.0, 0.5, 0.5208], ["N", 0.1667, 0.8333, 0.5208], ["N", 0.0, 0.0, 0.5208], ["N", 0.1667, 0.3333, 0.5208], ["N", 0.3333, 0.6667, 0.5208], ["N", 0.3333, 0.1667, 0.5208], ["N", 0.5, 0.5, 0.5208], ["N", 0.6667, 0.8333, 0.5208], ["N", 0.5, 0.0, 0.5208], ["N", 0.6667, 0.3333, 0.5208], ["N", 0.8333, 0.6667, 0.5208], ["N", 0.8333, 0.1667, 0.5208], ["Ga", 0.0, 0.5, 0.4797], ["Ga", 0.1667, 0.8333, 0.4797], ["Ga", 0.0, 0.0, 0.4797], ["Ga", 0.1667, 0.3333, 0.4797], ["Ga", 0.3333, 0.6667, 0.4797], ["Ga", 0.3333, 0.1667, 0.4797], ["Ga", 0.5, 0.5, 0.4797], ["Ga", 0.6667, 0.8333, 0.4797], ["Ga", 0.5, 0.0, 0.4797], ["Ga", 0.6667, 0.3333, 0.4797], ["Ga", 0.8333, 0.6667, 0.4797], ["Ga", 0.8333, 0.1667, 0.4797], ["N", 0.1667, 0.6667, 0.4663], ["N", 0.3333, 1.0, 0.4663], ["N", 0.1667, 0.1667, 0.4663], ["N", 0.3333, 0.5, 0.4663], ["N", 0.5, 0.8333, 0.4663], ["N", 0.5, 0.3333, 0.4663], ["N", 0.6667, 0.6667, 0.4663], ["N", 0.8333, 1.0, 0.4663], ["N", 0.6667, 0.1667, 0.4663], ["N", 0.8333, 0.5, 0.4663], ["N", 0.0, 0.8333, 0.4663], ["N", 1.0, 0.3333, 0.4663], ["Ga", 0.1667, 0.6667, 0.4252], ["Ga", 0.3333, 1.0, 0.4252], ["Ga", 0.1667, 0.1667, 0.4252], ["Ga", 0.3333, 0.5, 0.4252], ["Ga", 0.5, 0.8333, 0.4252], ["Ga", 0.5, 0.3333, 0.4252], ["Ga", 0.6667, 0.6667, 0.4252], ["Ga", 0.8333, 1.0, 0.4252], ["Ga", 0.6667, 0.1667, 0.4252], ["Ga", 0.8333, 0.5, 0.4252], ["Ga", 0.0, 0.8333, 0.4252], ["Ga", 1.0, 0.3333, 0.4252], ["N", 0.0, 0.5, 0.4118], ["N", 0.1667, 0.8333, 0.4118], ["N", 0.0, 0.0, 0.4118], ["N", 0.1667, 0.3333, 0.4118], ["N", 0.3333, 0.6667, 0.4118], ["N", 0.3333, 0.1667, 0.4118], ["N", 0.5, 0.5, 0.4118], ["N", 0.6667, 0.8333, 0.4118], ["N", 0.5, 0.0, 0.4118], ["N", 0.6667, 0.3333, 0.4118], ["N", 0.8333, 0.6667, 0.4118], ["N", 0.8333, 0.1667, 0.4118], ["Ga", 0.0, 0.5, 0.3707], ["Ga", 0.1667, 0.8333, 0.3707], ["Ga", 0.0, 0.0, 0.3707], ["Ga", 0.1667, 0.3333, 0.3707], ["Ga", 0.3333, 0.6667, 0.3707], ["Ga", 0.3333, 0.1667, 0.3707], ["Ga", 0.5, 0.5, 0.3707], ["Ga", 0.6667, 0.8333, 0.3707], ["Ga", 0.5, 0.0, 0.3707], ["Ga", 0.6667, 0.3333, 0.3707], ["Ga", 0.8333, 0.6667, 0.3707], ["Ga", 0.8333, 0.1667, 0.3707], ["N", 0.1667, 0.6667, 0.3573], ["N", 0.3333, 1.0, 0.3573], ["N", 0.1667, 0.1667, 0.3573], ["N", 0.3333, 0.5, 0.3573], ["N", 0.5, 0.8333, 0.3573], ["N", 0.5, 0.3333, 0.3573], ["N", 0.6667, 0.6667, 0.3573], ["N", 0.8333, 1.0, 0.3573], ["N", 0.6667, 0.1667, 0.3573], ["N", 0.8333, 0.5, 0.3573], ["N", 0.0, 0.8333, 0.3573], ["N", 1.0, 0.3333, 0.3573], ["H", 0.3333, 1.0, 0.3359], ["H", 0.1667, 0.1667, 0.3359], ["H", 0.3333, 0.5, 0.3359], ["H", 0.5, 0.8333, 0.3359], ["H", 0.6667, 0.6667, 0.3359], ["H", 0.6667, 0.1667, 0.3359], ["H", 0.8333, 0.5, 0.3359], ["H", 0.0, 0.8333, 0.3359], ["H", 1.0, 0.3333, 0.3359], ["Ga", 0.0056, 0.4976, 0.9975], ["Ga", 0.1719, 0.8324, 0.0011], ["Ga", 0.0072, 0.0004, 0.0041], ["Ga", 0.1738, 0.3351, 0.0008], ["Ga", 0.3457, 0.6744, 0.9961], ["Ga", 0.3392, 0.1688, 0.0012], ["Ga", 0.5098, 0.502, 0.0008], ["Ga", 0.6719, 0.832, 0.0019], ["Ga", 0.5038, 0.0021, 0.9987], ["Ga", 0.6701, 0.3358, 0.0007], ["Ga", 0.8434, 0.6649, 0.0002], ["Ga", 0.8425, 0.1701, 0.9989], ["N", 0.174, 0.6623, 0.0121], ["N", 0.3404, 0.0027, 0.0138], ["N", 0.1747, 0.1693, 0.0148], ["N", 0.3421, 0.5065, 0.0117], ["N", 0.506, 0.838, 0.0128], ["N", 0.5031, 0.3345, 0.0147], ["N", 0.6765, 0.6688, 0.0145], ["N", 0.8373, 0.002, 0.0139], ["N", 0.6728, 0.1672, 0.0118], ["N", 0.8405, 0.4954, 0.014], ["N", 0.0057, 0.8324, 0.0146], ["N", 0.0057, 0.3334, 0.0133], ["Ga", 0.1675, 0.6646, 0.0534], ["Ga", 0.3345, 0.0005, 0.0545], ["Ga", 0.1685, 0.1679, 0.0553], ["Ga", 0.3348, 0.502, 0.0536], ["Ga", 0.4996, 0.8337, 0.054], ["Ga", 0.5002, 0.3336, 0.055], ["Ga", 0.6684, 0.6668, 0.0548], ["Ga", 0.8332, 0.0007, 0.0548], ["Ga", 0.6674, 0.1665, 0.0537], ["Ga", 0.8348, 0.4992, 0.0544], ["Ga", 0.0003, 0.8321, 0.055], ["Ga", 0.0003, 0.3338, 0.0541], ["N", 0.0, 0.5, 0.0679], ["N", 0.1667, 0.8333, 0.0679], ["N", 0.0, 0.0, 0.0679], ["N", 0.1667, 0.3333, 0.0679], ["N", 0.3333, 0.6667, 0.0679], ["N", 0.3333, 0.1667, 0.0679], ["N", 0.5, 0.5, 0.0679], ["N", 0.6667, 0.8333, 0.0679], ["N", 0.5, 0.0, 0.0679], ["N", 0.6667, 0.3333, 0.0679], ["N", 0.8333, 0.6667, 0.0679], ["N", 0.8333, 0.1667, 0.0679], ["Ga", 0.0, 0.5, 0.109], ["Ga", 0.1667, 0.8333, 0.109], ["Ga", 0.0, 0.0, 0.109], ["Ga", 0.1667, 0.3333, 0.109], ["Ga", 0.3333, 0.6667, 0.109], ["Ga", 0.3333, 0.1667, 0.109], ["Ga", 0.5, 0.5, 0.109], ["Ga", 0.6667, 0.8333, 0.109], ["Ga", 0.5, 0.0, 0.109], ["Ga", 0.6667, 0.3333, 0.109], ["Ga", 0.8333, 0.6667, 0.109], ["Ga", 0.8333, 0.1667, 0.109], ["N", 0.1667, 0.6667, 0.1224], ["N", 0.3333, 1.0, 0.1224], ["N", 0.1667, 0.1667, 0.1224], ["N", 0.3333, 0.5, 0.1224], ["N", 0.5, 0.8333, 0.1224], ["N", 0.5, 0.3333, 0.1224], ["N", 0.6667, 0.6667, 0.1224], ["N", 0.8333, 1.0, 0.1224], ["N", 0.6667, 0.1667, 0.1224], ["N", 0.8333, 0.5, 0.1224], ["N", 0.0, 0.8333, 0.1224], ["N", 1.0, 0.3333, 0.1224], ["Ga", 0.1667, 0.6667, 0.1635], ["Ga", 0.3333, 1.0, 0.1635], ["Ga", 0.1667, 0.1667, 0.1635], ["Ga", 0.3333, 0.5, 0.1635], ["Ga", 0.5, 0.8333, 0.1635], ["Ga", 0.5, 0.3333, 0.1635], ["Ga", 0.6667, 0.6667, 0.1635], ["Ga", 0.8333, 1.0, 0.1635], ["Ga", 0.6667, 0.1667, 0.1635], ["Ga", 0.8333, 0.5, 0.1635], ["Ga", 0.0, 0.8333, 0.1635], ["Ga", 1.0, 0.3333, 0.1635], ["N", 0.0, 0.5, 0.1769], ["N", 0.1667, 0.8333, 0.1769], ["N", 0.0, 0.0, 0.1769], ["N", 0.1667, 0.3333, 0.1769], ["N", 0.3333, 0.6667, 0.1769], ["N", 0.3333, 0.1667, 0.1769], ["N", 0.5, 0.5, 0.1769], ["N", 0.6667, 0.8333, 0.1769], ["N", 0.5, 0.0, 0.1769], ["N", 0.6667, 0.3333, 0.1769], ["N", 0.8333, 0.6667, 0.1769], ["N", 0.8333, 0.1667, 0.1769], ["Ga", 0.0, 0.5, 0.218], ["Ga", 0.1667, 0.8333, 0.218], ["Ga", 0.0, 0.0, 0.218], ["Ga", 0.1667, 0.3333, 0.218], ["Ga", 0.3333, 0.6667, 0.218], ["Ga", 0.3333, 0.1667, 0.218], ["Ga", 0.5, 0.5, 0.218], ["Ga", 0.6667, 0.8333, 0.218], ["Ga", 0.5, 0.0, 0.218], ["Ga", 0.6667, 0.3333, 0.218], ["Ga", 0.8333, 0.6667, 0.218], ["Ga", 0.8333, 0.1667, 0.218], ["N", 0.1667, 0.6667, 0.2314], ["N", 0.3333, 1.0, 0.2314], ["N", 0.1667, 0.1667, 0.2314], ["N", 0.3333, 0.5, 0.2314], ["N", 0.5, 0.8333, 0.2314], ["N", 0.5, 0.3333, 0.2314], ["N", 0.6667, 0.6667, 0.2314], ["N", 0.8333, 1.0, 0.2314], ["N", 0.6667, 0.1667, 0.2314], ["N", 0.8333, 0.5, 0.2314], ["N", 0.0, 0.8333, 0.2314], ["N", 1.0, 0.3333, 0.2314], ["H", 0.3333, 1.0, 0.2528], ["H", 0.1667, 0.1667, 0.2528], ["H", 0.3333, 0.5, 0.2528], ["H", 0.5, 0.8333, 0.2528], ["H", 0.6667, 0.6667, 0.2528], ["H", 0.6667, 0.1667, 0.2528], ["H", 0.8333, 0.5, 0.2528], ["H", 0.0, 0.8333, 0.2528], ["H", 1.0, 0.3333, 0.2528], ["O", 0.0617, 0.2402, 0.7906], ["O", 0.1255, 0.2907, 0.727], ["Al", 0.8497, 0.9884, 0.9518], ["O", 0.7926, 0.3675, 0.8685], ["Ti", 0.6367, 0.6137, 0.8849], ["Al", 0.9123, 0.7429, 0.7428], ["O", 0.0446, 0.9802, 0.8703], ["O", 0.2082, 0.3688, 0.6268], ["O", 0.5301, 0.1962, 0.9109], ["O", 0.1354, 0.9882, 0.9239], ["Al", 0.4685, 0.829, 0.6391], ["Al", 0.9031, 0.2934, 0.8766], ["Al", 0.632, 0.3058, 0.663], ["O", 0.3169, 0.1681, 0.626], ["O", 0.6278, 0.3319, 0.9631], ["Al", 0.6134, 0.9106, 0.701], ["O", 0.301, 0.9745, 0.761], ["Al", 0.4956, 0.1777, 0.946], ["Ti", 0.9435, 0.0191, 0.7897], ["Al", 0.5629, 0.6729, 0.9436], ["O", 0.4412, 0.843, 0.723], ["Al", 0.0255, 0.0276, 0.9036], ["O", 0.3304, 0.0708, 0.8194], ["Al", 0.3134, 0.5939, 0.7823], ["Al", 0.4308, 0.6839, 0.8885], ["Al", 0.1711, 0.1485, 0.9477], ["O", 0.5051, 0.484, 0.7231], ["Al", 0.1511, 0.3431, 0.7609], ["O", 0.439, 0.967, 0.6271], ["O", 0.5662, 0.7476, 0.7716], ["O", 0.0916, 0.034, 0.772], ["O", 0.294, 0.7392, 0.7728], ["Ti", 0.18, 0.9695, 0.8439], ["Al", 0.3196, 0.715, 0.6974], ["O", 0.0889, 0.1937, 0.919], ["O", 0.7491, 0.2551, 0.6747], ["O", 0.1927, 0.8241, 0.9647], ["O", 0.6398, 0.4603, 0.6755], ["Al", 0.6584, 0.3404, 0.8942], ["O", 0.9804, 0.0643, 0.8285], ["O", 0.4951, 0.4773, 0.6275], ["O", 0.556, 0.5326, 0.9634], ["O", 0.2339, 0.9729, 0.6782], ["Al", 0.1802, 0.7308, 0.8852], ["O", 0.7949, 0.8346, 0.812], ["O", 0.1701, 0.7025, 0.7192], ["Ti", 0.8834, 0.86, 0.8461], ["Al", 0.7089, 0.8801, 0.7486], ["Al", 0.7994, 0.4709, 0.775], ["O", 0.6678, 0.3723, 0.6282], ["O", 0.8124, 0.6647, 0.8595], ["O", 0.2865, 0.5433, 0.6879], ["O", 0.0088, 0.4549, 0.959], ["O", 0.0661, 0.8662, 0.7257], ["Al", 0.406, 0.8937, 0.755], ["Al", 0.9515, 0.5059, 0.928], ["O", 0.2661, 0.3247, 0.8384], ["Al", 0.4837, 0.428, 0.7578], ["O", 0.0357, 0.5091, 0.6269], ["Al", 0.7191, 0.1338, 0.7602], ["O", 0.7683, 0.0008, 0.6746], ["O", 0.2987, 0.1589, 0.7248], ["O", 0.4606, 0.1705, 0.6681], ["O", 0.7944, 0.6297, 0.7188], ["Al", 0.9807, 0.8021, 0.6404], ["O", 0.6944, 0.8379, 0.9625], ["O", 0.5387, 0.5559, 0.8119], ["O", 0.2814, 0.2827, 0.6758], ["O", 0.4979, 0.0194, 0.9583], ["O", 0.0528, 0.606, 0.8542], ["Ti", 0.1694, 0.5399, 0.6511], ["O", 0.5446, 0.8587, 0.9059], ["O", 0.2983, 0.8397, 0.9147], ["O", 0.7938, 0.1189, 0.8793], ["O", 0.6881, 0.7031, 0.6622], ["O", 0.9702, 0.7474, 0.6735], ["O", 0.4203, 0.7204, 0.9579], ["O", 0.7353, 0.8329, 0.8701], ["O", 0.1665, 0.3069, 0.9628], ["O", 0.868, 0.1561, 0.9592], ["Al", 0.4359, 0.8644, 0.9363], ["O", 0.3344, 0.6662, 0.6263], ["O", 0.7028, 0.6503, 0.9214], ["Al", 0.1839, 0.0186, 0.744], ["O", 0.0365, 0.3497, 0.8493], ["O", 0.6322, 0.859, 0.625], ["O", 0.8329, 0.8271, 0.7607], ["O", 0.8266, 0.4942, 0.8122], ["O", 0.1346, 0.4939, 0.7661], ["O", 0.8502, 0.9608, 0.9159], ["O", 0.3402, 0.4541, 0.7698], ["Al", 0.3967, 0.4948, 0.8341], ["Ti", 0.648, 0.6092, 0.7017], ["Al", 0.1913, 0.3607, 0.6948], ["O", 0.8586, 0.6285, 0.9639], ["O", 0.2364, 0.8782, 0.8643], ["Al", 0.7032, 0.5189, 0.9462], ["O", 0.9236, 0.9276, 0.63], ["O", 0.7699, 0.3082, 0.7644], ["O", 0.9808, 0.3744, 0.9099], ["Al", 0.762, 0.8761, 0.6498], ["O", 0.6595, 0.7878, 0.7152], ["O", 0.1982, 0.7012, 0.6689], ["Al", 0.1155, 0.7991, 0.6936], ["O", 0.8335, 0.6548, 0.6238], ["O", 0.4556, 0.2721, 0.774], ["O", 0.2617, 0.6307, 0.8772], ["O", 0.6729, 0.5314, 0.77], ["Ti", 0.421, 0.1109, 0.7867], ["O", 0.4868, 0.6145, 0.8616], ["O", 0.0467, 0.676, 0.9122], ["Al", 0.1521, 0.8408, 0.9316], ["Al", 0.3317, 0.3289, 0.6403], ["Al", 0.3208, 0.0195, 0.6442], ["Al", 0.6721, 0.5499, 0.6432], ["Ti", 0.8646, 0.5389, 0.8472], ["O", 0.6976, 0.0284, 0.7298], ["O", 0.7987, 0.037, 0.7744], ["O", 0.1541, 0.879, 0.6253], ["Ti", 0.8642, 0.1987, 0.6638], ["O", 0.5427, 0.0384, 0.7744], ["O", 0.8515, 0.1748, 0.6272], ["O", 0.5911, 0.4392, 0.8788], ["O", 0.9589, 0.6261, 0.7615], ["O", 0.2854, 0.5664, 0.82], ["Al", 0.0266, 0.3011, 0.9407], ["O", 0.3352, 0.1686, 0.961], ["O", 0.4681, 0.5945, 0.9128], ["Ti", 0.6678, 0.6832, 0.79], ["O", 0.0293, 0.8385, 0.8271], ["O", 0.0486, 0.341, 0.6722], ["O", 0.01, 0.0158, 0.9657], ["Al", 0.161, 0.5334, 0.847], ["Al", 0.7222, 0.9543, 0.8919], ["Al", 0.3234, 0.1553, 0.6903], ["O", 0.7765, 0.4523, 0.9203], ["Al", 0.0946, 0.2493, 0.8274], ["Al", 0.1236, 0.6377, 0.7537], ["O", 0.4805, 0.827, 0.6748]]}, "definitions": "The barrier for holes is the channel's valence edge less the insulator's, and that for electrons is the insulator's conduction edge less the channel's. By our own rule, the glass's valence edge passes over one filled level for every 20 anions, which in oxides usually puts it 0.2 to 0.7 eV under the highest, and with nitrogen can put it further. Its conduction edge passes over up to as many empty levels that are spread over fewer than ten atoms.", "run_times": ["r²SCAN and HSE06 on the channel's crystal (4 atoms): 11 s on 16 vCPUs (Intel Xeon).", "melt, quench and vibrations of the glass with PET-MAD, 6 runs (117 atoms): 1,139 to 1,204 s each on 4 vCPUs (Intel Xeon).", "r²SCAN relaxation of the glass in the DFT code, 6 runs (117 atoms): 172 to 680 s each on 16 vCPUs (AMD EPYC, Intel Xeon).", "levels of the glass in the DFT code, once with HSE06 and twice with dielectric-dependent PBE0, 6 runs (117 atoms): 210 to 465 s each on 16 vCPUs (AMD EPYC).", "melt and quench of the insulator on the channel with PET-MAD, 10 runs (307 atoms): 902 to 2,682 s each on 16 vCPUs (AMD EPYC, Intel Xeon).", "r²SCAN relaxation of the stack in the DFT code, 10 runs (397 atoms): 417 to 800 s each on 16 vCPUs (AMD EPYC, Intel Xeon)."]}